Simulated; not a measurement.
{"formula": "FeNi8", "space_group": "I4/mmm", "property": "dilute substitutional solute", "of": {"solute": "Bi"}, "method": {"name": "r²SCAN supercell, relaxed in a fixed cell and corrected for its strain", "program": "dft", "known_error": "In pure non-magnetic metals, plain r²SCAN missed 22 measured heats of solution by 0.13 eV on average and up to 0.5, 32 changes of volume by 0.6 Å³ and up to 3.8, with transition metals' the worst, and 18 bindings with a vacancy by 0.07 eV and up to 0.2, and all three heats at saturation were 0.3 to 0.7 eV too high; no compound was checked; no magnet was checked in this functional."}, "notes": ["One atom of Bi took the place of one of Fe or Ni in a ferromagnetic supercell of 72 atoms that repeats every 10.2 Å, and the atoms were relaxed in the fixed cell. Each of three unlike sites was calculated.", "An element's sites are numbered in the order in which the structure lists them.", "The remaining notes are on the crystal's structure and ground state.", "r²SCAN can give a metal moments that are too large, or that the real one lacks, and can choose the wrong order."], "structure": {"cell": {"a": 7.401, "c": 3.489}, "sites": [["Fe", "2a", 0, 0, 0], ["Ni", "8h", 0.3339, 0.3339, 0], ["Ni", "8i", 0.3333, 0, 0]], "relaxed_in": "r²SCAN", "starting_structure": "a calculated one from the Alexandria database"}, "values": {"replaces": "Fe", "heat_of_solution_from_its_element_eV": 1.91, "chemical_potential_of_the_replaced_atom_for_that_heat_from_its_element_eV": -0.54, "heat_of_solution_at_saturation_eV": 1.91, "change_of_volume_Å3_per_solute_atom": 11.8}, "ground_state": {"method": "r²SCAN", "program": "dft", "energy_above_hull_meV_per_atom": 0, "magnetic_order": "ferromagnetic"}, "notes_on_the_results": {"notes": ["Its heat of solution on Fe is 1.91 eV, counted from rhombohedral Bi (space group R-3m). That is for the growth of the host that favours the solute most, with a chemical potential, counted from the element at 0 K, of −0.54 eV for Fe, in equilibrium with elemental Ni. The heat would be 2.10 eV on Ni2 and 2.26 eV on Ni1, in the growth that favours each. So those differences needn't be site preferences. The Bi prefers the site of Fe to that of Ni2 by 0.20 eV where the host is grown poorest in Fe, and the site of Fe to that of Ni2 by 0.15 eV where it is poorest in Ni. None of the compounds of Bi that were calculated would form first in that growth, so the heat at saturation is the same. The higher the heat at saturation, the less dissolves.", "With the Bi on Fe, relaxing moves the nearest atoms: 12 Ni by 0.11 Å outwards. The Bi stays on the site, and as nearest neighbours has 12 Ni at 2.57 Å. By the cell's stress and the host's bulk modulus, each atom of Bi would swell the crystal by 11.8 Å³, or 111% of a mean atom's volume. For the fixed cell's strain, 0.08 eV has been taken off its energy there. For a large misfit, larger cells changed the heats by up to 0.2 eV in our three tests, and may change them by more. The Bi has next to no moment. It changes the crystal's net moment by −4.56 μB.", "On Ni2 the Bi would change the volume by +13.7 Å³, and has 11 Ni at 2.55 to 2.59 Å and 1 Fe at 2.67 Å. On Ni1 it would change the volume by +13.7 Å³, and has 10 Ni at 2.55 to 2.59 Å and 2 Fe at 2.67 Å.", "No site between the atoms was calculated. Each cell was relaxed again after the Bi had been pushed 0.3 Å off its place, so that no symmetry could hold it. That gained no more than 0.02 eV. A lower form may still have been missed. Zero-point motion and the entropy of vibrations are left out."]}, "run_times": {"this_property": ["Choice of a supercell: 3 s on 16 vCPUs (AMD EPYC).", "r²SCAN single point (9 atoms, 1,536 k-points, spin-polarised): 30 s on 4 vCPUs (AMD EPYC 9R45).", "r²SCAN single point, 5 runs (spin-polarised): from 20 s (9 atoms, 1,536 k-points) to 14 min (72 atoms, 192 k-points) on 16 vCPUs (Intel Xeon), summing to 27 min.", "r²SCAN relaxation in a fixed cell, 9 runs (72 atoms, 3×3×3 k-mesh, spin-polarised): from 74 s (4 steps) to 8.7 min (5 steps) on 16 vCPUs (Intel Xeon), summing to 49 min.", "Together these used 20 vCPU-hours.", "Its runs, timed or not, include those on the perfect crystal, but not any shared ones behind its elements' energies and its competing phases."]}}